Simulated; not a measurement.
{"formula": "Ni2IrPd", "space_group": "P4/mmm", "property": "magnetic moments under pressure", "method": {"name": "r²SCAN, from cells of slightly less and more volume with the shape and atoms relaxed, at 0 K", "program": "dft", "known_error": "In our tests of r²SCAN on three strongly magnetic metals, the net moment's fall with pressure was within 12% of the measured one in two of them, but three times too small in YFe₂, and in 29 crystals whose d ln m/d ln V was 1 or more, another meta-GGA found no magnetic order in half, and typically differed by a factor of two in the rest."}, "notes": ["The values leave out spin–orbit coupling.", "The remaining notes are on the crystal's structure and ground state.", "r²SCAN can give a metal moments that are too large, or that the real one lacks, and can choose the wrong order."], "structure": {"cell": {"a": 2.668, "c": 7.121}, "sites": [["Ni", "2g", 0, 0, 0.2433], ["Ir", "1c", 0.5, 0.5, 0], ["Pd", "1d", 0.5, 0.5, 0.5]], "relaxed_in": "r²SCAN", "starting_structure": "a calculated one from the Alexandria database"}, "values": {"log_moment_slope_with_log_volume": 2.32, "hydrostatic_bulk_modulus_GPa": 228}, "ground_state": {"method": "r²SCAN", "program": "dft", "energy_above_hull_meV_per_atom": 55, "magnetic_order": "antiferromagnetic"}, "notes_on_the_results": {"notes": ["With 2% less and more volume (steps of 0.02 in ln V), and the shape and atoms relaxed, in the same magnetic order, the pressure changes by +4.79 and −4.32 GPa, which is a bulk modulus of 228 GPa. Each 1% of volume changes a by 0.29% and c by 0.43%.", "The integral of the spin density's size, which is 0.45 μB per atom, changes by −4.83% when squeezed and by +4.45% when stretched, so d ln m/d ln V is 2.32."]}, "run_times": {"this_property": ["r²SCAN relaxation in a fixed cell, 7 runs (8 atoms, 810 k-points, spin-polarised): from 9 s (1 step) to 21 s (3 steps) on 16 vCPUs (AMD EPYC), summing to 1.8 min."]}}